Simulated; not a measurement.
{"formula": "LaPd2As2", "space_group": "I4/mmm", "property": "sound speeds, the Debye temperature, and rough estimates of the thermal conductivity", "method": {"name": "Christoffel's equation for sound, starting from the crystal as relaxed in RPBE", "program": "dft", "run_in": "RPBE", "by_quantity": ["Debye temperature, longitudinal speed of sound, transverse speed of sound: RPBE, from the elastic constants"], "in_general": "The elastic constants, from strained cells in the ground state's own method, give the speeds and the Debye temperature. Cahill's model gives the conductivity of a glass, and Slack's formula a rough one for the crystal, with no scattering calculated and the anharmonicity guessed from Poisson's ratio. In our test on 51 measured crystals, with r²SCAN's elastic constants, Slack's was typically off by a factor of 2.6, either way. The ground state's own program gives the stresses. Our own scripts fit the elastic constants to them, and apply the published formulas."}, "values": {"longitudinal_sound_speed_of_a_polycrystal_in_km/s": 4.12, "shear_sound_speed_of_a_polycrystal_in_km/s": 2.03, "Debye_mean_of_the_sound_speeds_in_km/s": 2.27, "highest_sound_speed_in_any_direction_in_km/s": 4.31, "lowest_sound_speed_in_any_direction_in_km/s": 1.66, "acoustic_impedance_of_a_polycrystal_in_MRayl": 33.6, "Debye_temperature_from_the_elastic_constants_in_K": 247, "least_lattice_thermal_conductivity_at_300_K_by_Cahill's_model_in_W/(m_K)": 0.58, "lattice_thermal_conductivity_at_300_K_by_Slack's_formula_in_W/(m_K)": null}, "structure": {"cell": {"a": 4.385, "c": 10.615}, "sites": [["La", "2a", 0, 0, 0], ["Pd", "4d", 0, 0.5, 0.25], ["As", "4e", 0, 0, 0.3792]], "relaxed_in": "RPBE", "starting_structure": "a calculated one from the Materials Project"}, "notes_on_the_results": {"notes": ["Sound, from the elastic constants by the DFT code's RPBE: in a polycrystal 4.12 km/s lengthwise and 2.03 in shear, from a bulk modulus of 93.8 GPa, a shear modulus of 33.6 GPa and a density of 8.16 g/cm³. Its acoustic impedance is 33.6 MRayl.", "The three waves' speeds in km/s are 4.20, 2.26 and 1.75 along a; 3.99, 2.26 and 2.26 along c. Over all directions they range from 1.66 to 4.31.", "Debye temperature: 247 K, from a mean speed of 2.27 km/s, which is over the single crystal's directions and weights the slowest waves most.", "Cahill's model gives 0.58 W/(m K) at 300 K for the conductivity that its lattice would have as a glass, which is roughly the least that it could have.", "In RPBE it is a metal, whose electrons carry and scatter heat, so Slack's estimate is left out."]}, "run_times": {"this_calculation": ["RPBE relaxation in a fixed cell for the elastic constants, 4 runs (5 atoms, 16×16×16 k-mesh): from 16 s (3 steps) to 61 s (6 steps) on 16 vCPUs (AMD EPYC), summing to 2.5 min."]}}